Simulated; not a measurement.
{"formula": "Ba3V2O8", "space_group": "R-3m", "property": "an insulator's gap by GW with its levels iterated, and r²SCAN's screening held", "method": {"name": "evGW₀, starting from the crystal as relaxed in r²SCAN", "program": "VASP 6.6.1; our DFT code", "as_run": ["evGW₀, by VASP on top of our DFT code's G₀W₀, on the structure that r²SCAN relaxed in our DFT code, without spin–orbit coupling or phonons. The levels in G are iterated, while the orbitals and the screening stay r²SCAN's."], "by_quantity": ["band gap, least direct gap: evGW₀"], "in_general": "The quasiparticle levels are put back into the Green's function until they reproduce themselves, while the orbitals and the screening stay r²SCAN's. That suits s and p semiconductors, and fails where r²SCAN's bands are poor. Spin–orbit coupling and phonons are left out. On nine simple solids it missed measured gaps, with phonons' effect removed, by 0.1 eV on average and 0.4 at worst. Those tests extrapolated the basis, where this calculation takes our DFT code's correction for it, and their errors needn't hold where compact d or f levels form a band edge. Our DFT code calculates the first step and VASP the further cycles. Our own scripts extrapolate the first step in k-points, apply our DFT code's correction for the incomplete basis, add the cycles' change, and interpolate onto denser bands."}, "notes": ["evGW₀, by VASP on top of our DFT code's G₀W₀, on the structure that r²SCAN relaxed in our DFT code, without spin–orbit coupling or phonons. The levels in G are iterated, while the orbitals and the screening stay r²SCAN's."], "caution": "Some of these results are doubtful; see the notes after them.", "structure": {"cell": {"a": 5.79, "c": 21.344}, "sites": [["Ba", "3a", 0, 0, 0], ["Ba", "6c", 0, 0, 0.2051], ["V", "6c", 0, 0, 0.4072], ["O", "6c", 0, 0, 0.3276], ["O", "18h", 0.161, 0.839, 0.5657]], "relaxed_in": "r²SCAN", "starting_structure": "a measured one from the Crystallography Open Database"}, "values": {"band_gap_by_evGW₀_in_eV": 6.45, "least_direct_gap_by_evGW₀_in_eV": 6.65}, "notes_on_the_results": {"notes": ["Band gap by evGW₀: 6.45 eV, indirect, from the zone-boundary point k = (0, 0, 1.5) to the zone-boundary point k = (0.5, 0, 0.5). The least direct gap is 6.65 eV, at the zone-boundary point k = (0.5, 0, 0.5). Here k is in the reciprocal axes of the conventional cell.", "Between the two edge states r²SCAN gives a gap of 4.19 eV, one step of GW from it gives 5.93 and evGW₀ gives 6.45.", "One step keeps only the share Z of the correction, 0.75 at the top and 0.76 at the bottom.", "Convergence: the first step is our DFT code's, extrapolated in its k-mesh, and with that program's own correction for its incomplete basis, which VASP's cycles lack. What the cycles add to it is VASP's, on 16 k-points with the screening cut off at 100 eV. The numerical error is about ±0.28 eV, its largest part from the first step. That error's share from the basis isn't measured for this crystal, but is taken as 40% of G₀W₀'s correction for it, and at least 0.25 eV, with more for the cycles.", "The compact d levels of V converge very slowly with the basis in GW, so where they form a band edge, the gap rests on our DFT code's correction for that basis, and may be off by a few tenths of an eV. But its accuracy isn't established for V, where the error may be larger."], "on_the_method": {"caveats": ["The compact d levels of V converge very slowly with the basis in GW, so where they form a band edge, the gap rests on our DFT code's correction for that basis, and may be off by a few tenths of an eV. But its accuracy isn't established for V, where the error may be larger.", "The numerical error is about ±0.28 eV, its largest part from the first step. That error's share from the basis isn't measured for this crystal, but is taken as 40% of G₀W₀'s correction for it, and at least 0.25 eV, with more for the cycles."], "uncertainty_of_the_calculation": {"band gap": "0.28 eV"}}}, "run_times": {"this_calculation": ["Our DFT code, G₀W₀@r²SCAN quasiparticle energies with their ground state, 2 runs (13 atoms, 521 bands, 100 eV screening cutoff): 19 s (16 k-points) and 32 s (32 k-points) on 4 vCPUs (AMD EPYC).", "Our DFT code, G₀W₀@r²SCAN quasiparticle energies without the basis correction, with their ground state (13 atoms, 32 k-points, 521 bands, 100 eV screening cutoff): 44 s on 4 vCPUs (Intel Xeon).", "Our DFT code, G₀W₀@r²SCAN quasiparticle energies with the basis correction, with their ground state (13 atoms, 32 k-points, 340 bands, 100 eV screening cutoff): 41 s on 4 vCPUs (Intel Xeon).", "Our DFT code, r²SCAN single point with band energies (13 atoms, 4×4×4 k-mesh, bands at 4 k-points): 6 s on 4 vCPUs (AMD EPYC)."]}}